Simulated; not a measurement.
{"formula": "ZnMnHfS4", "space_group": "Imma", "property": "surface energy and work function", "of": {"face": "(0 0 1)", "terminations": ["Hf2S4, with Zn at 1.50 Å beneath it as cut", "Zn, with 2 S at 1.03 Å beneath it as cut"]}, "method": {"name": "r²SCAN on a slab", "program": "dft", "known_error": "In our r²SCAN tests on four faces of Fe and Ni, work functions were 0.25 to 1.0 eV too low, and Fe's mean surface energy matched measurement; other magnets' are untested."}, "notes": ["The slab was started in the crystal's magnetic order, and no other was tried at the face.", "The surface stress is rough: in our test on one face of a metal, it went from 0.8 to 1.9 N/m with the mesh and the thickness.", "The moments are sizes, for each element's outermost atoms, however deep those lie. Each is within a sphere whose radius is about 0.4 of its atom's shortest bond, so a change in that bond at the face changes the value by that alone.", "The cut breaks 3.7 Hf–S (2.53 Å), 3.7 Mn–S (2.63 Å) and 3.7 Zn–S (2.40 Å) bonds per nm², for the two new faces together.", "The slab's two sides differ, so its energy and stress are their means, and any pair of numbers is in the order of the terminations.", "The slab is bare and stoichiometric. A learned potential (PET-OMat) chose its cut and starting positions, from which r²SCAN relaxed it, with its middle held. A reconstruction may have been missed, and no other thickness was tried.", "The values leave out spin–orbit coupling.", "The remaining notes are on the crystal's structure and ground state.", "r²SCAN can give a metal moments that are too large, or that the real one lacks, and can choose the wrong order."], "caution": "Some of these results are doubtful; see the notes after them.", "structure": {"cell": {"a": 7.293, "b": 7.392, "c": 10.516}, "sites": [["Zn", "4e", 0, 0.25, 0.6421], ["Mn", "4c", 0.25, 0.25, 0.25], ["Hf", "4a", 0, 0, 0], ["S", "8h", 0, 0.0134, 0.2403], ["S", "8i", 0.2425, 0.25, 0.9998]], "relaxed_in": "r²SCAN", "starting_structure": "a calculated one from the Alexandria database", "slab": {"atoms": 28, "thickness_A": 10.5, "surface_cell": {"a": 7.29, "b": 7.39, "gamma": 90.0}}}, "values": {"mean_surface_energy_J_per_m2": 0.61, "work_function_eV": [4.73, 4.85], "mean_tensile_surface_stress_averaged_over_directions_N_per_m": 0.8, "outer_atoms_move_out_from_slab_middle_A": [{"S": 0.14, "Hf": -0.15}, {"Zn": -1.01}], "moment_within_spheres_of_topmost_atoms_μB": [{"Mn": 4.29}, {"Mn": 4.09}], "their_moment_within_spheres_in_the_crystal_μB": [{"Mn": 4.28}, {"Mn": 4.28}]}, "ground_state": {"method": "r²SCAN", "program": "dft", "energy_above_hull_meV_per_atom": 51, "magnetic_order": "antiferromagnetic"}, "notes_on_the_results": {"notes": ["Relaxing moves Zn atoms by up to 1.0 Å, so the values are of a face that has rearranged, and may no longer end as it was cut.", "Another cut of this face gives 0.71 J/m², as the mean of its two sides.", "The remaining notes are on the crystal's structure and ground state.", "The ground state's bands, in r²SCAN, touch or overlap only slightly, and that functional can close a real gap."]}, "run_times": {"this_property": ["The learned potential PET-OMat, first guess at the structure, which DFT may not use (28 atoms): 8 s on 4 vCPUs (AMD EPYC).", "The learned potential PET-OMat, screening and relaxations of candidate slabs, 4 runs: from 95 s (at most 96 atoms, 1 face) to 3.1 min (at most 127 atoms, 4 faces) on 16 vCPUs, summing to 9.6 min.", "r²SCAN relaxation in a fixed cell, 4 runs (spin-polarised, cell with vacuum): from 3.8 min (28 atoms, 25 k-points, 5 steps) to 11 min (56 atoms, 15 k-points, 7 steps) on 16 vCPUs (Intel Xeon), summing to 25 min.", "r²SCAN single point, 8 runs (spin-polarised): from 85 s (28 atoms, 448 k-points) to 10 min (56 atoms, 40 k-points, cell with vacuum) on 16 vCPUs, summing to 40 min.", "r²SCAN single point with band energies, 2 runs (56 atoms, bands at 14 k-points, spin-polarised, cell with vacuum): 8.3 min (40 k-points) and 18 min (32 k-points) on 16 vCPUs (Intel Xeon).", "Together these used 27 vCPU-hours.", "These runs were for 4 cuts of its faces together."]}}